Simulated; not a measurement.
{"formula": "LaMnCrO6", "space_group": "P-31c", "property": "a calculation that gave no result", "of": {"calculation": "a fit to the energies of spin orders", "settings": {"transition": "Curie"}}, "method": {"name": "a fit to the energies of spin orders, for the crystal as relaxed in r²SCAN+U (U = 1.7 eV on Mn and 1 eV on Cr)", "program": "The DFT code for the ground state"}, "notes": ["The remaining notes are on the crystal's structure and ground state.", "In our tests on oxides, the gap in r²SCAN with a U missed measured ones by 0.5 eV on average, and was about as often too wide as too narrow.", "r²SCAN+U can choose the wrong magnetic order, or give one to a crystal that really has none."], "structure": {"cell": {"a": 4.962, "c": 10.302}, "sites": [["La", "2b", 0, 0, 0], ["Mn", "2c", "1/3", "2/3", 0.25], ["Cr", "2d", "2/3", "1/3", 0.25], ["O", "12i", 0.0031, 0.3865, 0.6477]], "relaxed_in": "r²SCAN+U (U = 1.7 eV on Mn and 1 eV on Cr)", "starting_structure": "a calculated one from the Open Quantum Materials Database"}, "ground_state": {"method": "r²SCAN+U", "program": "dft", "energy_above_hull_meV_per_atom": 67, "magnetic_order": "ferromagnetic"}, "notes_on_the_results": {"notes": ["The calculation in r²SCAN+U (U = 1.7 eV on Mn and 1 eV on Cr) gave no ordering temperature. The couplings were to be fitted to the energies of collinear orders. 12 runs were made, in cells of up to 36 atoms, of which 4 are left out, for moments that changed their sizes or directions. The k-meshes have 54 to 108 points. That leaves too few to fix the couplings, so there are no values. Spins that turn over or change size with their order don't follow a Heisenberg model."]}, "run_times": {"this_calculation": ["r²SCAN+U single point, 5 runs (18 atoms, 108 k-points, spin-polarised): 20 to 51 s each on 4 vCPUs (AMD EPYC), summing to 3.1 min.", "r²SCAN+U single point, 7 runs (36 atoms, 54 k-points, spin-polarised): 23 to 65 s each on 16 vCPUs (AMD EPYC), summing to 3.8 min.", "Together these used 73 vCPU-minutes."]}}